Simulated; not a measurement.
{"formula": "DyB2C2", "space_group": "P4/mbm", "property": "Bader charges", "method": {"name": "r²SCAN, with Bader's analysis of the density", "program": "our DFT code", "known_error": "In our tests on ten compounds of lanthanides with 4f in the core, our DFT code's charge on the lanthanide was 0.03 to 0.08 e higher than VASP's, and no other element's differed by more."}, "notes": ["A Bader charge is not an oxidation state: in a salt it's usually smaller, and in an alloy it also counts how the atoms share the space.", "Our own script averages the atoms' charges, and gives any maximum of the density on a bond between two like atoms of a non-metal or metalloid to those atoms.", "Electrons between the atoms, as in an electride, count as an atom's unless the density has a maximum there.", "The remaining notes are on the crystal's structure and ground state.", "Dy is calculated as trivalent, with its 4f electrons held in the core, so their moment and levels are left out. Its PAW file is pslibrary's, regenerated with an added f projector that was set by agreement with VASP."], "structure": {"cell": {"a": 5.331, "c": 3.563}, "sites": [["Dy", "2a", 0, 0, 0], ["B", "4h", 0.1364, 0.6364, 0.5], ["C", "4h", 0.3378, 0.8378, 0.5]], "relaxed_in": "r²SCAN", "starting_structure": "a measured one from the Crystallography Open Database"}, "values": {"mean_charges_e": {"Dy": 1.79, "B": 1.73, "C": -2.62}, "mean_basin_volumes_Å3": {"Dy": 14.4, "B": 3.5, "C": 14.6}}, "ground_state": {"method": "r²SCAN", "program": "our DFT code", "energy_above_hull_meV_per_atom": 0, "magnetic_order_without_4f_moments": "none"}, "run_times": {"this_property": ["Our DFT code, r²SCAN single point with Bader charges (10 atoms, 882 k-points): 24 s on 4 vCPUs (AMD EPYC)."]}}